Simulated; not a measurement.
{"film": "IrSi", "face": "IrSi(011)", "precursor": "Ir(acac)(CO)2", "co_reactants": ["SiHCl3", "H2"], "abbreviations": {"Hacac": "acetylacetone (enol), C5H8O2", "acac": "acetylacetonate, C5H7O2"}, "about": "A calculated cycle of thermal atomic layer deposition (ALD), in growth on one face of the film itself, so it says nothing of nucleation on another material. Its values are calculated, and use a measurement only where they say so. The precursor and the process may never have been tried, and volatility wasn't calculated. * marks an adsorbed species, (g) a gas and (s) a solid. Formulas show which atoms are joined, and no multiple bonds.", "caveat": "In rev-vdW-DF2's tests of this slab with Cl, CO and an adatom, a finer k-mesh than the energies' moved an energy of adsorption by up to 0.03 eV (1.6%), and more held layers by 0.07 eV (4.1%), where the percentages are of those energies' mean size.", "series": ["Thermal ALD on IrSi(011) with SiHCl3 and then H2, in which the metal's precursor changes", "Thermal ALD on IrSi(011) from Ir(acac)(CO)2, in which the co-reactant changes", "Thermal ALD from Ir(acac)(CO)2 and SiHCl3 and then H2, in which the film or its face changes"], "conditions": "Ir(acac)(CO)2 at 10 Pa for 2 s, then SiHCl3 at 100 Pa for 10 s, then H2 at 100 Pa for 10 s, each followed by 5 s in vacuum.", "method": {"slab": "The slab was cut from the crystal at rev-vdW-DF2's lattice (a = 5.556, b = 3.295, c = 6.265 Å), and is 7.4 Å thick, with its lowest 50% of atoms held and Si outermost. In rev-vdW-DF2 it had the lowest surface energy, by only 1 to 3%, of 38 endings of 9 low-index faces that aren't polar, each in its smallest cell, at chemical potentials midway between those of the film's equilibria with its two neighbouring solids.", "dft": "Plane-wave PAW DFT in our DFT code. Each adsorbed fragment and each step was calculated alone on a slab about 11 to 14 Å wide. Learned potentials proposed poses and paths, and rev-vdW-DF2 gave the structures and the adsorbates' harmonic vibrations. r²SCAN+rVV10, optB88-vdW and RPBE are single points on those. optB88-vdW is close kin to rev-vdW-DF2, so their agreement shows little. RPBE has no dispersion, and can leave a molecule unbound on those structures, which acts as a false barrier to its landing, so its kinetics means little for bulky precursors.", "network": "The steps were listed by rule: the loss of each ligand, the scissions of small fragments, chosen transfers of H and of ligands, and the ways to volatile products. A step outside that list may be faster. A metal complex or silane that any of our cycles doses is taken only in the pose in which it lands, even where a step makes it on the face. Some have a form that is lower by 0.2 to about 2 eV, so such a step can be far too slow. A larger ligand breaks down only by the one or two routes that a rough search with the learned potential PET-MAD found easiest, and takes H in one order. That choice matters: for one Ru precursor, adding other cycles' carbon fragments cut the growth 7 to 600 times, and the precursor's own deposition thousands of times.", "rates": "Harmonic transition-state theory, on the adsorbates' own modes less a saddle's lowest, with those under 50 cm⁻¹ raised to that, and ideal gases with their full entropy. There's no tunnelling, and equivalent paths count once. Diffusion and a molecule's landing in its adsorbed state are assumed to have no barrier. An atom joins or leaves a solid, with no barrier, as a bare adatom. On a flat face a lone one usually lies well above the solid, so the last ligand may leave more easily at a real step or island. A metal atom can also do so with one of the face's O, as at a kink, and in a further run with one halogen. Either can give etching, which may or may not be real. Where DFT's layers of a compound film's own elements, or of Al or Zn, gather into islands, atoms also pass straight between those and the solids, which can speed etching as well as growth, though a step's values are a lone adatom's. Other atoms first have to leave theirs.", "simulation": "Our own mean-field rate equations, with 15 sites a nm² and nothing fitted to measurements, ran from the clean face for up to 100 cycles. Residues can go on building up for thousands, so even a growth that isn't marked as still changing may later fall, or stop. By-products never return, one with a metal, Si or B but no C or H leaves no faster than its vapour pressure in that functional allows (where it isn't also a reactant, and the calculated solids and 100 Pa of O2 can make it up; RPBE's is often many powers of ten above the others', and can give false etching), and the face keeps its structure. In a cycle, residues stay on top and block the face, and a solid that their chemical potentials favour is only noted. The precursor was also run by itself, on the steps that all its cycles on this face share, and once more with its metal's carbides, nitrides, oxides and phosphides free to grow and one atomic layer of the film within reach. Any carbon of its own can also become graphite, with no barrier, in a third such run, and in no other. In those three its own O, and its N except on a nitride, are crowded as its other fragments are. No other solid has a surface of its own, so the model can miss the growth of an oxide that ends a real window. The cycles ended sooner only where they repeated exactly, or were very slow to integrate. Any others are marked as still changing if their deposit varied by over 5% plus 0.005 atoms a nm² in the last 30, unless they swing. A swing's mean can depend on the time steps. The metal and each calculated compound of the film's two elements can grow, with no barrier to nucleation or to mixing, though a bare metal atom reaches a compound only through its pure solid, and one atomic layer of the earlier film can react in each cycle, or in the whole of a reactant's run by itself. Many windows rest on that depth. Si or B that nothing takes up stays adsorbed, so its dose limits itself by assumption. Bare foreign adatoms that are under 1e-20 a site name no solid, unless the face also holds islands of them, or bare carbon chains. A gas whose solids weren't calculated is assumed to have another halide's vapour pressure: IrCl3 takes IrI3's. In rev-vdW-DF2 at 300 °C, 37 pairs of one metal's like chlorides, bromides and iodides, of which at least one was under 100 Pa, differed by a mean 0.8 powers of ten (6% of the free energy of vaporisation), and Mo's and Rh's fluorides by up to 4.", "crowding": "A fragment's binding weakens as in DFT's layers of it, or of one with the same two or more atoms other than H, and steeply beyond the densest, which a small cell can make too sharp for a large ligand. Any other, and NH3, is raised by the layer's spreading pressure times its van der Waals footprint, and if it's volatile by at most its binding. Any attraction in DFT's layers is left out, unless single atoms gather into islands. A gas with a calculated vapour pressure counts as volatile above 1e-4 Pa, a sharp switch that can itself start or stop the growth. Only this cycle's own layers lend their curves, so another cycle on this face may crowd the same fragment differently. A molecule that may lie on top of the layer takes almost no room, so one that evaporates slowly can pile up past a layer. A metal complex's saddle is raised as its reactants are, and any other by the mean of its two sides. There are no hydrogen bonds between unlike species, so NH3 and H2O are hindered too much. In 5678 of our rev-vdW-DF2 calculations of a fragment or a saddle in a layer of another, made after this rule was chosen, the mean rise was 0.52 eV, and 0.80 eV by this rule, whose mean error was 0.50 eV (77% of the rises' mean size). 40% of those layers were of O, CO, Cl or F, and 75% on pure metals. A full layer can jam, since a step's products need their whole size in it, which can give a false lack of growth. Growth can be very sensitive to those sizes: making one residue 7% smaller cut one cycle's a hundredfold, and giving fragments that differ only in H their own sizes, in place of one, moved some onsets by over 200 K, in several functionals alike. The model also assumes that H crowds only H, that bare metal atoms crowd only each other, that a co-reactant's own O, N, halogen, Si, B, Al or Zn species crowd only each other (but for O beside a halide or oxide precursor), and that all the rest crowd each other. In DFT's layers those groups do crowd each other. The assumption stands in for a real layer's defects and for reactions on top of it, so the groups' amounts can add up to more than a real face holds. One further run has a single group. Where a layer was calculated in two cells, and its lone fragment binds more strongly in the wider one than in the narrower, that gain is left out, as is any smaller repulsion."}, "checks_against_measurements": ["This model missed our pass mark against published processes (70% of each outcome right, and temperatures within 50 K, better than guessing their median and 75% in order). So did an earlier version, whose cases guided its changes. It ran at its own doses, on flat faces, and is fitted to no case, but wasn't built blind to any. Growth counted, self-limited or not, at any temperature that the paper tried, unless one foreign solid stayed favoured. The figures are rev-vdW-DF2's. Its new cases are too few for a pass. Of 6 processes that grew the metal, it grew it in 3, but all of those are just old cases with one more dose. In 6 that grew an oxide or a nitride, it grew no metal, but nothing else either. For 7 precursors, its temperatures of decomposition were a mean 219 K from the published ones (42% of the absolute temperature; +162 K with its sign), or 120 K (23%; +40 K) if their carbon can become graphite, against 85 K for guessing their median. Many of the published ones are only upper bounds, and one is disputed. On the old cases, which are no test of the changes, it grew the metal in 19 of the 24 that did (RPBE in 4, and rev-vdW-DF2 in 2 if every adsorbate crowds every other), and wrongly in 3 of the 11 that didn't. It was off by 78 K (16%; +58 K) in 18 lowest reported temperatures of growth, against 47 K for guessing, and by 267 K (50%; +255 K) in 8 of decomposition, or 126 K (24%; +37 K) with graphite, against 86 K. Temperatures outside 50 to 650 °C count as those ends, and without graphite 9 of the 15 precursors didn't decompose below 650 °C. Most of the processes that grew the metal burn the ligands of Ru, Rh or Ir, and none confirms the model's growth from a chloride, or of a silicide or an aluminide.", "Against the tabulated enthalpies of 26 whole reactions of 12 precursors (halides, carbonyls and RuO₄), for each molecule of precursor, the mean absolute error was 1.57 eV (47% of the mean size) in rev-vdW-DF2, 1.59 (47%) in r²SCAN+rVV10, 1.94 (57%) in optB88-vdW and 1.76 (52%) in RPBE. Every one was too far uphill in every method, so the methods' spread doesn't show this error. VASP repeated three of them in all but RPBE, and was a further 0.05 to 0.36 eV uphill (2% to 13% of the error). In rev-vdW-DF2, 93 differences between them of over 0.3 eV (5.1 on average) were 15% off, and 95% had the right sign. So rev-vdW-DF2 missed our pass mark (0.5 eV and 15%). For 3 that burn two precursors' ligands, the mean absolute error was 5.53 eV (8.9% of the mean size) in rev-vdW-DF2, 4.46 (7.1%) in r²SCAN+rVV10, 5.67 (9.1%) in optB88-vdW and 4.88 (7.8%) in RPBE. So rev-vdW-DF2 missed our pass mark (the same).", "Against 15 barriers of small molecules on Ru, Rh, Ir and NiAl, derived from measurements (three are those of functionals that match molecular beams, one of them RPBE), the mean absolute error was 0.41 eV (46% of the mean size) in rev-vdW-DF2, 0.50 (55%) in r²SCAN+rVV10, 0.35 (39%) in optB88-vdW and 0.16 (18%) in RPBE. On average rev-vdW-DF2 put the 7 from the gas 0.56 eV (77%) too low, the 5 splittings on the surface 0.29 eV (31%) too low and the 3 recombinations 0.28 eV (22%) too high. In rev-vdW-DF2, 29 differences between them of over 0.2 eV (0.87 on average) were 58% off, and 86% had the right sign. So rev-vdW-DF2 missed our pass mark (0.2 eV and 25%, with differences under 50% off and 85% right in sign). RPBE met it. Trends between faces are barely tested. No measured case had a halogen, a precursor or a large ligand, or was on Mo or a silicide.", "Against 9 binding energies of H, O and small molecules on Ru, Rh and Ir, derived from measurements, the mean absolute error was 0.33 eV (29% of the mean size) in rev-vdW-DF2, 0.49 (43%) in r²SCAN+rVV10, 0.33 (29%) in optB88-vdW and 0.29 (25%) in RPBE. In rev-vdW-DF2, all of them were too strong. RPBE's error is mostly that of NH₃ and two alkanes, which it binds too weakly or not at all. In rev-vdW-DF2, 7 differences between them of over 0.2 eV (0.61 on average) were 25% off, and 100% had the right sign. So rev-vdW-DF2 missed our pass mark (0.2 eV and 25%, with differences under 50% off and 85% right in sign). Trends between faces are barely tested. No measured case had a halogen, a precursor or a large ligand, or was on Mo or a compound."], "this_network": {"fragments": 81, "steps": {"with a saddle": 108, "with no saddle on their lowest proposed path": 7, "with an estimated top": 4, "dropped, since a fragment of theirs falls apart by itself": 1}, "layers": 17}, "how_steps_are_given": "Each functional's list is the reaction energy and the barrier (electronic, in eV), and log10 of the rate constant per second at 200, 300 and 400 °C. All are for the bare face, and count from reactants that lie apart, so crowding changes them. A rate is the constant times each reactant's coverage, and a landing's is for one site at its dose's pressure. The bonds and the prefactor are rev-vdW-DF2's, and the prefactor goes with the electronic barrier at 300 °C. The lists of fastest steps rank only scissions, chosen transfers and desorption, and not additions or most other reverse steps, which may be faster.", "cycle": {"simulation": "rev-vdW-DF2's at 300 °C", "outcome": "self-limited growth, off the film's composition", "its last cycle's balance for each Ir atom, to two figures, without traces but with side reactions, which an endless supply of gas can make huge": "Ir(acac)(CO)2(g) + 0.26 SiHCl3(g) + 0.24 H2(g) → 0.26 Ir3Si(s) + 0.22 Ir(s) + 0.97 CH3C(O)CHCCH2(g) + 0.52 CO2(g) + 1.5 CO(g) + 0.79 HCl(g) + 0.46 H2O(g)", "route": "One closed route along that cycle's net flows, for one unit of Ir3Si. Others run beside it, so its net reaction needn't be the balance.", "net": {"reaction": "3 Ir(acac)(CO)2(g) + SiHCl3(g) + H2(g) → Ir3Si(s) + 3 CH3C(O)CHCCH2(g) + 3/2 CO2(g) + 9/2 CO(g) + 3 HCl(g) + 3/2 H2O(g)", "electronic energy, and free energy at 200, 300 and 400 °C with each gas at 1 bar, in eV": {"rev-vdW-DF2": [8.75, 1.75, 0.43, -0.88], "r²SCAN+rVV10": [9.42, 2.42, 1.1, -0.21], "optB88-vdW": [9.2, 2.21, 0.89, -0.43], "RPBE": [8.09, 1.09, -0.23, -1.54]}, "agreement": "The functionals disagree on the sign at 300 °C, where they differ by up to 1.33 eV, or 201% of its mean size.", "by_other_methods": {"about": "Enthalpy at 298 K, partly from measurement. The gases and the solid's free atoms are in each method, in Gaussians, with rev-vdW-DF2's vibrations. The atoms condense by their elements' measured enthalpies of sublimation (CRC Handbook, 2000), and a compound forms from its elements in rev-vdW-DF2. It has no spin–orbit coupling, whose lowering of a heavy atom would put deposition further downhill. No rate or simulation uses it. Against the tabulated enthalpies of 12 reductions of gaseous halides and oxides by H₂, the mean absolute error was 0.46 eV (20% of the mean size) in ωB97M-V, 0.55 (23%) in ωB97M(2) and 0.35 (15%) in CCSD(T). So ωB97M-V missed our pass mark (0.5 eV and 15%). On the 26 reactions by which the slabs' methods were checked, the mean absolute error was 0.72 eV (21% of the mean size) in ωB97M-V, 0.85 (25%) in ωB97M(2) and 0.32 (9.4%) in CCSD(T). On the 3 that burn ligands, the mean absolute error was 1.68 eV (2.7% of the mean size) in ωB97M-V, 1.68 (2.7%) in ωB97M(2) and 0.32 (2.1%) in CCSD(T) (on the 1 that gave a value). No scored case had Rh or Ir.", "enthalpy_at_25_°C_eV": {"CCSD(T)": 7.52, "ωB97M-V": 6.81, "ωB97M(2)": 9.15}}}, "doses": [{"dose": "Ir(acac)(CO)2", "sum": "3 Ir(acac)(CO)2(g) → 3 Ir(s) + 3 CH3C(O)CHCCH2(g) + 3/2 CO2(g) + 9/2 CO(g) + 3/2 H2O(g)", "steps": [{"step": "Ir(acac)(CO)2(g) → Ir(acac)(CO)2*", "times": "3", "rev-vdW-DF2": [-2.76, 0.0, 3.6, 3.6, 3.6], "r²SCAN+rVV10": [-3.34, 0.0, 3.6, 3.6, 3.6], "optB88-vdW": [-2.64, 0.0, 3.6, 3.6, 3.6], "RPBE": [-0.68, 0.0, 3.6, 3.4, 2.6]}, {"step": "Ir(acac)(CO)2* → Ir(CO)2* + acac*", "times": "3", "rev-vdW-DF2": [-1.32, 0.16, 12.2, 12.5, 12.7], "r²SCAN+rVV10": [-1.43, 0.26, 11.1, 11.6, 12.0], "optB88-vdW": [-1.2, 0.08, 13.0, 13.1, 13.1], "RPBE": [-1.1, 0.0, 13.0, 13.1, 13.1], "bonds_at_the_saddle": "Ir–O 2.60 Å", "log10_prefactor": 13.9}, {"step": "acac* → CH3C(O)CHC(CH2)O* + H*", "times": "3", "rev-vdW-DF2": [-0.31, 0.46, 10.2, 10.8, 11.3], "r²SCAN+rVV10": [-0.55, 0.5, 9.7, 10.5, 11.0], "optB88-vdW": [-0.17, 0.34, 11.4, 11.9, 12.2], "RPBE": [-0.15, 0.2, 12.9, 13.1, 13.1], "bonds_at_the_saddle": "C–H 1.42 Å", "log10_prefactor": 14.9}, {"step": "CH3C(O)CHC(CH2)O* → CH3C(O)CHCCH2* + O*", "times": "3", "rev-vdW-DF2": [1.0, 1.42, -0.4, 2.2, 4.0], "r²SCAN+rVV10": [1.21, 1.6, -2.3, 0.6, 2.7], "optB88-vdW": [0.82, 1.22, 1.7, 4.0, 5.5], "RPBE": [0.71, 1.16, 2.4, 4.5, 6.0], "bonds_at_the_saddle": "C–O 2.47 Å", "log10_prefactor": 14.7}, {"step": "CH3C(O)CHCCH2* → CH3C(O)CHCCH2(g)", "times": "3", "rev-vdW-DF2": [2.94, 2.94, -10.4, -5.1, -1.4], "r²SCAN+rVV10": [3.31, 3.31, -14.4, -8.4, -4.2], "optB88-vdW": [2.85, 2.85, -9.5, -4.4, -0.8], "RPBE": [1.54, 1.54, 4.4, 7.2, 9.1], "log10_prefactor": 20.7}, {"step": "Ir(CO)2* → Ir(CO)* + CO*", "times": "3", "rev-vdW-DF2": [0.51, 1.22, -0.7, 1.5, 3.1], "r²SCAN+rVV10": [0.63, 1.43, -2.9, -0.3, 1.6], "optB88-vdW": [0.49, 1.14, 0.1, 2.2, 3.7], "RPBE": [0.55, 1.2, -0.5, 1.7, 3.2], "bonds_at_the_saddle": "Ir–C 3.02 Å", "log10_prefactor": 12.3}, {"step": "Ir(CO)* → Ir* + CO*", "times": "3", "rev-vdW-DF2": [0.98, 1.49, -3.3, -0.5, 1.4], "r²SCAN+rVV10": [1.12, 1.62, -4.6, -1.7, 0.4], "optB88-vdW": [0.94, 1.48, -3.2, -0.4, 1.5], "RPBE": [1.11, 1.63, -4.8, -1.8, 0.3], "bonds_at_the_saddle": "Ir–C 2.64 Å", "log10_prefactor": 12.5}, {"step": "CO* + O* → CO2*", "times": "3/2", "rev-vdW-DF2": [-0.41, 0.23, 10.5, 10.9, 11.2], "r²SCAN+rVV10": [-0.5, 0.22, 10.5, 10.9, 11.3], "optB88-vdW": [-0.34, 0.21, 10.6, 11.1, 11.3], "RPBE": [-0.39, 0.19, 10.9, 11.3, 11.5], "bonds_at_the_saddle": "C–O 2.06 Å", "log10_prefactor": 12.9}, {"step": "CO2* → CO2(g)", "times": "3/2", "rev-vdW-DF2": [0.97, 0.97, 6.3, 8.0, 9.2], "r²SCAN+rVV10": [1.22, 1.22, 3.6, 5.8, 7.3], "optB88-vdW": [0.95, 0.95, 6.6, 8.2, 9.4], "RPBE": [0.3, 0.3, 13.0, 13.1, 13.1], "log10_prefactor": 16.6}, {"step": "CO* → CO(g)", "times": "9/2", "rev-vdW-DF2": [1.51, 1.51, 0.9, 3.5, 5.4], "r²SCAN+rVV10": [1.62, 1.62, -0.3, 2.5, 4.5], "optB88-vdW": [1.44, 1.44, 1.6, 4.1, 5.9], "RPBE": [1.07, 1.07, 5.5, 7.3, 8.6], "log10_prefactor": 16.8}, {"step": "H* + O* → OH*", "times": "3/2", "rev-vdW-DF2": [-1.06, 0.36, 9.6, 10.2, 10.6], "r²SCAN+rVV10": [-1.05, 0.49, 8.3, 9.1, 9.7], "optB88-vdW": [-1.09, 0.38, 9.5, 10.1, 10.5], "RPBE": [-1.2, 0.29, 10.4, 10.9, 11.2], "bonds_at_the_saddle": "O–H 1.57 Å", "log10_prefactor": 13.4}, {"step": "OH* + H* → H2O*", "times": "3/2", "rev-vdW-DF2": [0.89, 1.1, 1.2, 3.2, 4.6], "r²SCAN+rVV10": [1.04, 1.25, -0.4, 1.9, 3.5], "optB88-vdW": [0.91, 1.16, 0.6, 2.6, 4.1], "RPBE": [0.87, 1.15, 0.7, 2.7, 4.2], "bonds_at_the_saddle": "O–H 1.22 Å", "log10_prefactor": 12.8}, {"step": "H2O* → H2O(g)", "times": "3/2", "rev-vdW-DF2": [0.73, 0.73, 8.5, 9.6, 10.4], "r²SCAN+rVV10": [0.92, 0.92, 6.5, 8.0, 9.0], "optB88-vdW": [0.68, 0.68, 9.0, 10.1, 10.8], "RPBE": [0.33, 0.33, 12.7, 13.1, 13.1], "log10_prefactor": 16.0}, {"step": "Ir* → Ir(s)", "times": "3", "reaction_energy_eV": {"rev-vdW-DF2": -1.2, "r²SCAN+rVV10": -1.33, "optB88-vdW": -1.1, "RPBE": -1.08}}]}, {"dose": "SiHCl3", "sum": "3 Ir(s) + SiHCl3(g) → Ir3Si(s) + HCl(g) + 2 Cl*", "steps": [{"step": "SiHCl3(g) → SiHCl3*", "rev-vdW-DF2": [-0.47, 0.0, 4.8, 4.8, 4.8], "r²SCAN+rVV10": [-0.54, 0.0, 4.8, 4.8, 4.8], "optB88-vdW": [-0.55, 0.0, 4.8, 4.8, 4.8], "RPBE": [0.25, 0.25, -1.2, -0.5, 0.0]}, {"step": "SiHCl3* → SiCl3* + H*", "rev-vdW-DF2": [-1.4, 0.04, 11.7, 11.7, 11.8], "r²SCAN+rVV10": [-1.67, 0.02, 11.9, 11.9, 11.9], "optB88-vdW": [-1.21, 0.09, 11.2, 11.3, 11.4], "RPBE": [-1.03, 0.15, 10.5, 10.8, 11.0], "bonds_at_the_saddle": "Si–H 1.56 Å", "log10_prefactor": 12.1}, {"step": "SiCl3* → SiCl2* + Cl*", "rev-vdW-DF2": [-0.67, 0.02, 12.5, 12.5, 12.6], "r²SCAN+rVV10": [-0.78, 0.03, 12.4, 12.4, 12.5], "optB88-vdW": [-0.65, 0.02, 12.5, 12.5, 12.5], "RPBE": [-0.75, 0.05, 12.1, 12.2, 12.3], "bonds_at_the_saddle": "Cl–Si 2.49 Å", "log10_prefactor": 12.7}, {"step": "SiCl2* → SiCl* + Cl*", "rev-vdW-DF2": [-0.03, 0.36, 9.1, 9.8, 10.2], "r²SCAN+rVV10": [-0.03, 0.39, 8.7, 9.4, 10.0], "optB88-vdW": [0.01, 0.38, 8.9, 9.6, 10.1], "RPBE": [-0.24, 0.28, 9.9, 10.4, 10.8], "bonds_at_the_saddle": "Si–Cl 3.60 Å", "log10_prefactor": 12.9}, {"step": "SiCl* → Cl* + Si*", "rev-vdW-DF2": [-0.21, 0.41, 8.2, 9.0, 9.5], "r²SCAN+rVV10": [-0.24, 0.5, 7.3, 8.2, 8.8], "optB88-vdW": [-0.2, 0.36, 8.8, 9.5, 9.9], "RPBE": [-0.13, 0.58, 6.4, 7.5, 8.2], "bonds_at_the_saddle": "Si–Cl 2.14 Å", "log10_prefactor": 12.6}, {"step": "3 Ir(s) + Si* → Ir3Si(s)", "reaction_energy_eV": {"rev-vdW-DF2": -0.91, "r²SCAN+rVV10": -1.09, "optB88-vdW": -0.86, "RPBE": -0.95}}, {"step": "Cl* + H* → HCl*", "rev-vdW-DF2": [1.39, 1.47, -1.6, 1.0, 2.8], "r²SCAN+rVV10": [1.67, 1.75, -4.6, -1.4, 0.7], "optB88-vdW": [1.33, 1.43, -1.2, 1.3, 3.1], "RPBE": [1.32, 1.55, -2.4, 0.3, 2.2], "bonds_at_the_saddle": "Cl–H 1.55 Å", "log10_prefactor": 13.9}, {"step": "HCl* → HCl(g)", "rev-vdW-DF2": [0.34, 0.34, 10.9, 11.4, 11.7], "r²SCAN+rVV10": [0.39, 0.39, 10.3, 10.9, 11.4], "optB88-vdW": [0.36, 0.36, 10.6, 11.2, 11.6], "RPBE": [0.0, 0.0, 13.0, 13.1, 13.1], "log10_prefactor": 14.4}]}, {"dose": "H2", "sum": "H2(g) + 2 Cl* → 2 HCl(g)", "steps": [{"step": "H2(g) → H2*", "rev-vdW-DF2": [-0.06, 0.0, 5.8, 5.7, 5.7], "r²SCAN+rVV10": [-0.07, 0.0, 5.8, 5.7, 5.7], "optB88-vdW": [-0.07, 0.0, 5.8, 5.7, 5.7], "RPBE": [0.02, 0.02, 5.8, 5.7, 5.7]}, {"step": "H2* → 2 H*", "rev-vdW-DF2": [-0.66, 0.42, 6.4, 7.2, 7.7], "r²SCAN+rVV10": [-0.99, 0.4, 6.6, 7.3, 7.8], "optB88-vdW": [-0.51, 0.43, 6.4, 7.1, 7.7], "RPBE": [-0.48, 0.53, 5.3, 6.2, 6.9], "bonds_at_the_saddle": "H–H 0.79 Å", "log10_prefactor": 10.9}, {"step": "Cl* + H* → HCl*", "times": "2", "values": "as above"}, {"step": "HCl* → HCl(g)", "times": "2", "values": "as above"}]}]}, "competing_reactions": {"fastest_steps_of_each_reactant_and_ligand": {"Ir(acac)(CO)2*": [{"step": "Ir(acac)(CO)2* → Ir(CO)2* + acac*", "values": "as above"}, {"step": "Ir(acac)(CO)2* → Ir(CH3C(O)CHC(CH2)O)(CO)2* + H*", "rev-vdW-DF2": [-0.28, 0.45, 8.5, 9.1, 9.5], "r²SCAN+rVV10": [-0.5, 0.35, 9.6, 10.0, 10.2], "optB88-vdW": [-0.24, 0.45, 8.5, 9.0, 9.5], "RPBE": [-0.41, 0.62, 6.7, 7.5, 8.2], "bonds_at_the_saddle": "C–H 1.53 Å", "log10_prefactor": 13.0}, {"step": "Ir(acac)(CO)2* → Ir(acac)(CO)* + CO*", "rev-vdW-DF2": [-0.99, 0.46, 8.2, 9.1, 9.7], "r²SCAN+rVV10": [-1.09, 0.63, 6.5, 7.6, 8.5], "optB88-vdW": [-0.87, 0.34, 9.6, 10.2, 10.7], "RPBE": [-0.73, 0.1, 12.1, 12.3, 12.4], "bonds_at_the_saddle": "Ir–C 2.07 Å", "log10_prefactor": 13.2}, {"step": "Ir(acac)(CO)2* → Ir(acac)(CO)2(g)", "rev-vdW-DF2": [2.76, 2.76, -10.1, -5.1, -1.5], "r²SCAN+rVV10": [3.34, 3.34, -16.3, -10.2, -5.9], "optB88-vdW": [2.64, 2.64, -8.8, -4.0, -0.6], "RPBE": [0.68, 0.68, 12.1, 13.1, 13.1], "log10_prefactor": 19.2}], "SiHCl3*": [{"step": "SiHCl3* → SiHCl3(g)", "rev-vdW-DF2": [0.47, 0.47, 11.3, 12.0, 12.5], "r²SCAN+rVV10": [0.54, 0.54, 10.6, 11.4, 12.0], "optB88-vdW": [0.55, 0.55, 10.5, 11.4, 12.0], "RPBE": [-0.25, 0.0, 13.0, 13.1, 13.1], "log10_prefactor": 16.2}, {"step": "SiHCl3* → SiCl3* + H*", "values": "as above"}, {"step": "SiHCl3* → SiHCl2* + Cl*", "note": "Its top isn't a converged saddle, but is held where a learned potential's was.", "rev-vdW-DF2": [-1.78, 0.12, 10.8, 11.0, 11.2], "r²SCAN+rVV10": [-2.07, 0.1, 11.0, 11.2, 11.3], "optB88-vdW": [-1.59, 0.15, 10.4, 10.7, 10.9], "RPBE": [-1.5, 0.17, 10.3, 10.6, 10.8], "log10_prefactor": 12.1}], "H2*": [{"step": "H2* → H2(g)", "rev-vdW-DF2": [0.06, 0.06, 11.8, 11.7, 11.6], "r²SCAN+rVV10": [0.07, 0.07, 11.6, 11.6, 11.5], "optB88-vdW": [0.07, 0.07, 11.7, 11.6, 11.6], "RPBE": [-0.02, 0.0, 12.6, 12.4, 12.2], "log10_prefactor": 12.2}, {"step": "H2* → 2 H*", "values": "as above"}], "acac*": [{"step": "acac* → CH3C(O)CHC(CH2)O* + H*", "values": "as above"}], "CO*": [{"step": "CO* → CO(g)", "values": "as above"}, {"step": "CO* → C* + O*", "rev-vdW-DF2": [1.82, 2.46, -13.0, -8.5, -5.4], "r²SCAN+rVV10": [1.65, 2.65, -15.1, -10.2, -6.8], "optB88-vdW": [1.86, 2.35, -11.9, -7.6, -4.6], "RPBE": [1.94, 2.48, -13.2, -8.7, -5.5], "bonds_at_the_saddle": "C–O 2.24 Å", "log10_prefactor": 13.1}]}, "the_precursor_alone": {"about": "One dose and purge of the precursor on the clean face at 400 °C, in rev-vdW-DF2's simulation.", "gases_given_off_less_taken_up_per_nm2": {"CO(g)": 65, "Ir(acac)(CO)2(g)": -35, "CH3C(O)CHCCH2(g)": 34, "H2O(g)": 17, "CO2(g)": 4.4, "H2(g)": 0.11, "CH3CCH(g)": 0.086}, "left_on_each_nm2": {"O*": 13, "SiOC(CH3)(CHC(CH3)(O))*": 0.45}, "one_of_its_routes": "Ir(acac)(CO)2(g) → Ir(s) + CH3C(O)CHCCH2(g) + 2 CO(g) + 1/2 H2O(g) + 1/2 O*", "steps": [{"step": "Ir(acac)(CO)2(g) → Ir(acac)(CO)2*", "values": "as above"}, {"step": "Ir(acac)(CO)2* → Ir(CO)2* + acac*", "values": "as above"}, {"step": "acac* → CH3C(O)CHC(CH2)O* + H*", "values": "as above"}, {"step": "CH3C(O)CHC(CH2)O* → CH3C(O)CHCCH2* + O*", "values": "as above"}, {"step": "CH3C(O)CHCCH2* → CH3C(O)CHCCH2(g)", "values": "as above"}, {"step": "Ir(CO)2* → Ir(CO)* + CO*", "values": "as above"}, {"step": "Ir(CO)* → Ir* + CO*", "values": "as above"}, {"step": "CO* → CO(g)", "times": "2", "values": "as above"}, {"step": "H* + O* → OH*", "times": "1/2", "values": "as above"}, {"step": "OH* + H* → H2O*", "times": "1/2", "values": "as above"}, {"step": "H2O* → H2O(g)", "times": "1/2", "values": "as above"}, {"step": "Ir* → Ir(s)", "values": "as above"}]}, "by_thermodynamics": {"about": "Each reactant's most favourable overall reaction by itself or with the film, whatever its rate, among the calculated solids and this network's gases, by rev-vdW-DF2's free energy at 300 °C.", "Ir(acac)(CO)2": {"reaction": "7/2 IrSi(s) + Ir(acac)(CO)2(g) → 3/2 Ir3Si(s) + 2 SiO2(s) + 21/4 C(s) + 7/4 CH4(g)", "electronic energy, and free energy at 200, 300 and 400 °C with each gas at 1 bar, in eV": {"rev-vdW-DF2": [-9.79, -9.43, -9.35, -9.25], "r²SCAN+rVV10": [-10.62, -10.26, -10.17, -10.08], "optB88-vdW": [-10.16, -9.8, -9.72, -9.62], "RPBE": [-7.4, -7.03, -6.95, -6.85]}, "agreement": "The functionals agree on the sign at 300 °C, where they differ by up to 3.22 eV, or 36% of its mean size."}, "SiHCl3": {"reaction": "IrSi(s) + SiHCl3(g) → 1/4 Ir4Si5(s) + 3/4 SiCl4(g) + 1/2 H2(g)", "electronic energy, and free energy at 200, 300 and 400 °C with each gas at 1 bar, in eV": {"rev-vdW-DF2": [-0.13, -0.17, -0.18, -0.18], "r²SCAN+rVV10": [-0.14, -0.19, -0.2, -0.2], "optB88-vdW": [-0.1, -0.14, -0.15, -0.16], "RPBE": [-0.05, -0.1, -0.1, -0.11]}, "agreement": "The functionals agree on the sign at 300 °C, where they differ by up to 0.10 eV, or 63% of its mean size."}, "H2": "none"}, "decomposition_in_the_gas": {"method": "Single points in Gaussian bases in our DFT code, on PBE0-D3(BJ) structures, for the single steps that a search with the learned potential OrbMol-v2 found likeliest. Saddles have transition-state theory's rates, and bonds that break without one a ceiling, from rejoining at every collision. The rates are for 10 Pa of the vapour in 100 Pa of N2, and are forward ones alone, so less is lost where the products rejoin. Surfaces, chains and routes of several steps aren't counted, and can be far faster. Against 5 measured rates of silanes' and aluminium alkyls' eliminations at high pressure, the rates were off by a mean factor of 18.1 in ωB97M-V, 19.8 in PBE0-D3(BJ) and 86.0 in r²SCAN-D4. As free-energy barriers, in ωB97M-V, 8 differences between them of over 0.2 eV (0.68 on average) were 29% off, and 100% had the right sign. So ωB97M-V missed our pass mark (tenfold, with differences under 50% off and 85% right in sign). No transition metal's rate was checked, nor the slowing at low pressure. These rates aren't in the simulation.", "Ir(acac)(CO)2": {"fastest_at_400_°C": "Ir(acac)(CO)2 → Ir(acac)(CO) + CO", "log10 of a ceiling on the calculated channels' forward rate per second at 200, 300 and 400 °C": {"ωB97M-V": [-11.7, -6.4, -2.7], "PBE0-D3(BJ)": [-14.8, -9.0, -5.0], "r²SCAN-D4": [-15.8, -9.8, -5.7], "ωB97M(2)": [-13.8, -8.1, -4.2], "CCSD(T)": [-12.9, -7.4, -3.6]}}, "SiHCl3": {"fastest_at_400_°C": "SiHCl3 → SiCl2 + HCl", "log10 of the calculated channels' forward rate per second at 200, 300 and 400 °C": {"ωB97M-V": [-18.0, -12.5, -8.6], "PBE0-D3(BJ)": [-16.2, -11.0, -7.4], "r²SCAN-D4": [-15.6, -10.5, -7.0], "ωB97M(2)": [-18.8, -13.1, -9.2], "CCSD(T)": [-18.4, -12.8, -8.9]}}, "H2": {"fastest_at_400_°C": "H2 → 2 H", "log10 of a ceiling on the calculated channels' forward rate per second at 200, 300 and 400 °C": {"ωB97M-V": [-39.8, -31.6, -25.8], "PBE0-D3(BJ)": [-38.0, -30.1, -24.5], "r²SCAN-D4": [-39.4, -31.3, -25.6], "ωB97M(2)": [-39.8, -31.6, -25.8], "CCSD(T)": [-40.2, -31.9, -26.1]}}}}, "simulated_growth": {"about": "Simulated every 25 °C. Growth is the metal's atoms a nm² in the last cycle, and counts from 0.15. It's unlimited, as in chemical vapour deposition, if it's over 30 or if a dose of the precursor by itself still deposits over a quarter as much after 200 to 1,900 s of it, on the shared steps, which lack any traps or routes that this cycle's add. That deposit may then still be changing, by tenfold or more. What one reactant deposits otherwise is named at about that share, and etching is a net loss of the metal. Such rates assume an endless supply of gas. Self-limited growth needn't be saturated, since the cycle may clear the residues that stop a reactant by itself. A window is where growth is self-limited, the metal's share of the deposit is within 9 at.% of the film's, the precursor doesn't go on depositing with its residues, and no foreign solid is named. One is named only if it's favoured at the end of every dose (in unlimited growth, of the precursor's), among the elements and the incomplete set of compounds, nearly all binary, that were calculated. The face also has to hold over one atom a nm² of each of its foreign elements, even if only in whole ligands, so a solid may be favoured within a window too. Of several, the one that gains most for each of its atoms is named, though another may be more stable. All four functionals put every checked deposition from a halide, a carbonyl or RuO4 too far uphill, by about half of its enthalpy's mean size, so a lack of growth, or etching, may be false even where they agree.", "doubt": "Any metal from the precursor by itself grows at this compound face's rates, though it would soon cover the face, so such growth may be false. As the precursor lands, a ligand already lets go of much of its hold on the metal, so its binding includes that, and its first barriers aren't those of the whole molecule. Whether a search finds such a form is partly chance, and can make similar precursors' binding differ by over 2 eV. The precursor's carbon has no sink in the model's main runs, so any that stays shuts the face, and limits the growth by assumption. A lack of deposition by the precursor alone, or a window's upper end, is therefore no sign that it's stable. In the other limit, if its carbon can also become graphite with no barrier, which may be too easy, the precursor alone first goes on depositing at 550 °C in rev-vdW-DF2. Only bare C atoms and chains become graphite, so any other fragments can jam the face, and delay that by over 100 K. Near or below the simulated amounts of O*, DFT's layers rebuild the face or react, so their saturation is unsure, and a real face may go on reacting.", "rev-vdW-DF2": {"outcomes": {"50 to 200 °C": "no growth of IrSi, with solid SiO2 favoured", "225 °C": "self-limited growth, with solid SiO2 favoured", "250 °C": "self-limited growth, off the film's composition, with solid SiO2 favoured", "275 to 375 °C": "self-limited growth, off the film's composition", "400 to 650 °C": "unlimited growth, off the film's composition, with solid SiO2 favoured"}, "°C": [100, 150, 200, 250, 300, 350, 400], "Ir in a cycle": [0, 0, 0.083, 1.4, 5.8, 18, 34], "Si in a cycle": [0, 0, 0.09, 0.68, 1.5, 1.9, 1.7], "Ir from the precursor alone, with no sink for its carbon": [0, 0, 0.014, 0.02, 0, 0, 0], "Ir from the precursor alone, if its residues can form solids, and its carbon graphite, with no barrier": [0, 0, 0.014, 0.02, 0, 0, 0], "C left in broken ligands by its first dose": [7.7, 7.6, 6.4, 3.2, 0, 0.0056, 2.2], "at_200_°C_where_the_cycles_give_no_growth": {"left_on_each_nm2": {"Ir(CO)*": 4.0, "SiCl2*": 3.7, "H*": 3.0, "Cl*": 0.56}, "most_limiting_step": "Ir(CO)* → Ir* + CO*, in the dose and purge of SiHCl3. Its barrier on the bare face is 1.49 eV. Made ten times faster both ways, it raises the growth a few cycles later from 0.083 to 0.36, the most of 27 tried that pile up no residue. Over the last 20 of 200 more cycles the mean growth is 0.32 with that haste, and 0.083 without. It makes a bare adatom, which real growth may not need."}}, "r²SCAN+rVV10": {"outcomes": {"50 to 75 °C": "no growth of IrSi, with solid SiO2 favoured", "100 to 125 °C": "no growth of IrSi", "150 to 250 °C": "no growth of IrSi, with solid SiO2 favoured", "275 °C": "self-limited growth, with solid SiO2 favoured", "300 to 325 °C": "self-limited growth, off the film's composition, with solid SiO2 favoured", "350 to 425 °C": "self-limited growth, off the film's composition", "450 to 650 °C": "unlimited growth, off the film's composition, with solid SiO2 favoured"}, "°C": [100, 150, 200, 250, 300, 350, 400], "Ir in a cycle": [0, 0, 0, 0.083, 1.1, 5.3, 16], "Si in a cycle": [0, 0, 0, 0.089, 0.63, 1.6, 2.0], "Ir from the precursor alone, with no sink for its carbon": [0, 0, 0, 0.02, 0.025, 0, 0], "Ir from the precursor alone, if its residues can form solids, and its carbon graphite, with no barrier": [0, 0, 0, 0.02, 0.025, 0, 0], "still_changing_in_the_last_cycle": "225 °C", "C left in broken ligands by its first dose": [9.0, 8.4, 7.7, 5.1, 1.5, 0.16, 0.11], "at_250_°C_where_the_cycles_give_no_growth": {"left_on_each_nm2": {"H*": 8.5, "SiCl2*": 4.0, "Ir(CO)*": 2.3, "Ir(CO)2*": 1.9}, "most_limiting_step": "Ir(CO)* → Ir* + CO*, in the dose and purge of SiHCl3. Its barrier on the bare face is 1.62 eV. Made ten times faster both ways, it raises the growth a few cycles later from 0.083 to 0.22, the most of 18 tried that pile up no residue. Over the last 20 of 200 more cycles the mean growth is 0.22 with that haste, and 0.083 without. It makes a bare adatom, which real growth may not need."}}, "optB88-vdW": {"outcomes": {"50 to 200 °C": "no growth of IrSi, with solid SiO2 favoured", "225 to 250 °C": "self-limited growth, off the film's composition, with solid SiO2 favoured", "275 to 400 °C": "self-limited growth, off the film's composition", "425 to 650 °C": "unlimited growth, off the film's composition, with solid SiO2 favoured"}, "°C": [100, 150, 200, 250, 300, 350, 400], "Ir in a cycle": [0, 0, 0.12, 2.4, 6.2, 19, 29], "Si in a cycle": [0, 0, 0.12, 0.19, 0.94, 1.8, 1.8], "Ir from the precursor alone, with no sink for its carbon": [0, 0, 0.019, 0.017, 0, 0, 0], "Ir from the precursor alone, if its residues can form solids, and its carbon graphite, with no barrier": [0, 0, 0.019, 0.017, 0, 0, 0], "C left in broken ligands by its first dose": [7.7, 7.3, 2.6, 1.6, 0.09, 0.1, 1.4], "at_200_°C_where_the_cycles_give_no_growth": {"left_on_each_nm2": {"Cl*": 4.5, "Ir(CO)*": 4.5, "H*": 0.73, "SiCl2*": 0.41}, "most_limiting_step": "Ir(CO)* → Ir* + CO*, in the dose and purge of SiHCl3. Its barrier on the bare face is 1.48 eV. Made ten times faster both ways, it raises the growth a few cycles later from 0.12 to 0.6, the most of 24 tried that pile up no residue. Over the last 20 of 200 more cycles the mean growth is 0.6 with that haste, and 0.12 without. It makes a bare adatom, which real growth may not need."}}, "RPBE": {"outcomes": {"50 to 125 °C": "no growth of IrSi, with solid SiO2 favoured", "150 to 175 °C": "no growth of IrSi", "200 to 250 °C": "no growth of IrSi, with solid SiO2 favoured", "275 to 650 °C": "self-limited growth, off the film's composition"}, "°C": [100, 150, 200, 250, 300, 350, 400], "Ir in a cycle": [0, 0, 0, 0.12, 1.5, 3.1, 5.3], "Si in a cycle": [0, 0, 0, 0.0081, 0.044, 0.23, 0.73], "Ir from the precursor alone, with no sink for its carbon": [0, 0, 0, 0.013, 0.029, 0.017, 0.018], "Ir from the precursor alone, if its residues can form solids, and its carbon graphite, with no barrier": [0, 0, 0, 0.013, 0.029, 0.017, 0.018], "C left in broken ligands by its first dose": [5.4, 0, 0, 0, 0, 0, 0], "at_250_°C_where_the_cycles_give_no_growth": {"left_on_each_nm2": {"Ir(CO)*": 4.6, "Cl*": 3.0, "H*": 0.12}, "most_limiting_step": "Ir(CO)* → Ir* + CO*, in the dose and purge of SiHCl3. Its barrier on the bare face is 1.63 eV. Made ten times faster both ways, it raises the growth a few cycles later from 0.12 to 0.89, the most of 19 tried that pile up no residue. Over the last 20 of 200 more cycles the mean growth is 0.89 with that haste, and 0.12 without. It makes a bare adatom, which real growth may not need."}}, "rev-vdW-DF2, if every adsorbate crowds every other": {"50 to 200 °C": "no growth of IrSi, with solid SiO2 favoured", "225 °C": "self-limited growth, off the film's composition, with solid C favoured", "250 to 375 °C": "self-limited growth, off the film's composition", "400 to 650 °C": "unlimited growth, off the film's composition, with solid SiO2 favoured"}, "rev-vdW-DF2, if a metal atom can join or leave the film with one halogen, as at a kink": {"50 to 200 °C": "no growth of IrSi, with solid SiO2 favoured", "225 °C": "self-limited growth, with solid SiO2 favoured", "250 °C": "self-limited growth, off the film's composition, with solid SiO2 favoured", "275 to 375 °C": "self-limited growth, off the film's composition", "400 to 650 °C": "unlimited growth, off the film's composition, with solid SiO2 favoured"}}, "one_simulated_cycle": {"about": "Cycle 40 of rev-vdW-DF2's simulation at 300 °C, on each nm². Only the largest amounts are given.", "doses": [{"dose": "Ir(acac)(CO)2", "gases_given_off_less_taken_up": {"CO(g)": 8.0, "Ir(acac)(CO)2(g)": -5.8, "CH3C(O)CHCCH2(g)": 5.6, "CO2(g)": 2.7, "H2O(g)": 2.6, "Hacac(g)": 0.14, "H2(g)": 0.093}, "left_after_its_purge": {"Cl*": 1.8, "Ir(CO)*": 0.86, "O*": 0.21, "OH*": 0.087}, "change_in_solids": {"Ir(s)": 5.0}}, {"dose": "SiHCl3", "gases_given_off_less_taken_up": {"SiHCl3(g)": -1.5, "HCl(g)": 1.1, "CO(g)": 0.56, "CO2(g)": 0.29, "H2(g)": 0.24, "C2H4(g)": 0.013}, "left_after_its_purge": {"Cl*": 5.3}, "change_in_solids": {"Ir(s)": -3.7, "Ir3Si(s)": 1.5}}, {"dose": "H2", "gases_given_off_less_taken_up": {"HCl(g)": 3.5, "H2(g)": -1.8, "CO(g)": 0.014}, "left_after_its_purge": {"Cl*": 1.8}, "change_in_solids": {}}]}, "simulated_window_up_to_400_°C": {"rev-vdW-DF2": "none", "r²SCAN+rVV10": "none", "optB88-vdW": "none", "RPBE": "none", "agreement": "No functional has one.", "rev-vdW-DF2, if every adsorbate crowds every other": "none", "rev-vdW-DF2, if a metal atom can join or leave the film with one halogen, as at a kink": "none", "self-limited growth, without the window's other conditions": {"rev-vdW-DF2": "225 to 375 °C", "r²SCAN+rVV10": "275 to 400 °C", "optB88-vdW": "225 to 400 °C", "RPBE": "275 to 400 °C"}}}